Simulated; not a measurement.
{"formula": "LaMn2Si2", "space_group": "I4/mmm", "property": "magnetic ground state among collinear orders", "method": {"name": "r²SCAN", "program": "dft", "known_error": "On metals of V to Ni other than oxides and halides in our tests, it told rightly whether a magnet has a net moment or is an antiferromagnet in 82 of 96, made strong magnets' net moments 14% too large on average, and gave moments to 13 of 22 that have no magnetic order."}, "notes": ["The moments are spins alone, and a site's is that within a sphere whose radius is about 0.4 of its atom's shortest bond.", "r²SCAN can give a metal moments that are too large, or that the real one lacks, and can choose the wrong order.", "r²SCAN's large moments on Mn made several metals' volumes over 5% too large in our tests."], "caution": "Some of these results are doubtful; see the notes after them.", "values": {"magnetic_order": "antiferromagnetic", "kind_of_order_is_decided_in_this_method": true, "net_moment_μB_per_formula_unit": 0.0, "site_moments_μB": {"Mn": [3.53, -3.53]}, "list_of_orders": [{"order": "the ground state's order (spins opposed in all of the Mn–Mn pairs at 2.97 Å and all at 5.25 Å)", "energy_meV_per_magnetic_atom": -132}, {"order": "spins opposed in all of the Mn–Mn pairs at 2.97 Å and none at 5.25 Å", "energy_meV_per_magnetic_atom": -96}, {"order": "parallel spins", "energy_meV_per_magnetic_atom": 0}, {"order": "spins opposed in half of the Mn–Mn pairs at 2.97 Å and all at 5.25 Å", "energy_meV_per_magnetic_atom": 9.5}]}, "measured": ["The measured magnetic order is ferromagnetic, canted, with large antiferromagnetic components too, at 3 K, by neutron diffraction, on a powder (Siebeneichler et al., Scientific Reports, 2022).", "The measured net moment is 3.44 ± 0.08 μB per formula unit, the ferromagnetic component of a canted order, at 3 K, by neutron diffraction, on a powder (Siebeneichler et al., Scientific Reports, 2022).", "The measured ordered moment of its Mn atoms is about 2.4 μB, the total moment in a canted structure, at 2 K, by neutron diffraction (Venturini et al., Journal of Alloys and Compounds, 1994).", "A real order can be non-collinear, or repeat over a longer distance than any of the few arrangements that are calculated.", "A measured moment includes the orbital part, which a calculation without spin–orbit coupling leaves out.", "An ordered moment that is measured by neutrons includes the orbital part, and in an antiferromagnet is lowered by zero-point fluctuations of the spins, while a calculated one is the spin within a sphere.", "Measured: net moment 0.688 μB/atom (give or take 0.08, the ferromagnetic component of a canted order, at 3 K, by neutron diffraction, on a powder).", "Measured: saturation moment per atom 0.616 μB (ThCr2Si2 type, powder, 4.2 K, at 20 kOe, Faraday method)."], "structure": {"cell": {"a": 4.197, "c": 10.499}, "sites": [["La", "2a", 0, 0, 0], ["Mn", "4d", 0, 0.5, 0.25], ["Si", "4e", 0, 0, 0.3812]], "relaxed_in": "r²SCAN", "starting_structure": "a measured one from the Crystallography Open Database"}, "ground_state": {"method": "r²SCAN", "program": "dft", "energy_above_hull_meV_per_atom": 0}, "notes_on_the_results": {"notes": ["By their coarse meshes of k-points, the list's energies can be several meV off.", "Learned potentials relaxed some other structures of this formula and put them higher, and DFT didn't calculate them, so one may still be lower.", "Spins are opposed in all of the Mn–Mn pairs at 2.97 Å and in none at 4.20 Å. The spins form alternating (101) layers, 1.9 Å apart.", "This is the lowest state found from 21 collinear starts. The list's distances and energies, per Mn, are from rougher runs with fewer k-points, on one structure close to the final one. With the two compared states relaxed and with the full k-points, this state lies 127 meV per Mn below parallel spins. The list leaves out further states, from +17.9 up."]}}